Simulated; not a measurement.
{"formula": "TlCu2BrCl2", "space_group": "P2_1/m", "property": "refractive index and optical absorption", "method": {"name": "r²SCAN+rVV10 by independent particles, moved to HSE06's gap, without excitons, local fields, phonons or spin–orbit coupling", "program": "dft", "known_error": "In our tests on 54 crystals with direct gaps over 1.2 eV, it missed the refractive index measured below the gap by 3% on average, while Abbe numbers were about a quarter too high, and absorption near the edge was often only half the measured."}, "notes": ["If p, d or f levels of Tl form a band edge, spin–orbit coupling mixes them, which can brighten a weak or forbidden transition, though not one that parity forbids, and can shrink the spread between polarisations.", "The onsets share the error of HSE06's gap. In our tests on 80 compounds of Cu or Ag, HSE06 missed the measured gap by 0.35 eV on average, and was usually too narrow.", "In our tests on five halides of Tl or Pb, HSE06's gap with the coupling was 0.4 to 1.0 eV narrower than the measured one.", "Coordinates of k are in the reciprocal axes of the conventional cell.", "The remaining notes are on the crystal's structure and ground state.", "r²SCAN binds monovalent Cu in halides too weakly against divalent Cu and the metal, by 0.3 to 0.5 eV for each Cu atom in our tests against measurement. So it makes the real CuCl, CuBr and CuI unstable, and halides with less Cu too stable.", "r²SCAN+rVV10 puts Cu's and Ag's filled d levels too high, so such a compound's gap is typically 1 to 2 eV too narrow, and can close.", "With spin–orbit coupling a gap in r²SCAN+rVV10 is usually too narrow, so it needn't be nearer the real one than the gap without."], "caution": "Some of these results are doubtful; see the notes after them.", "values": {"refractive_index_at_long_wavelengths": 2.09, "electronic_permittivity": 4.38, "refractive_index_at_589_nm": 2.16, "refractive_index_at_589_nm_by_polarisation": {"nearly perpendicular to the ab plane": 2.13, "at 5° from a": 2.18, "along b": 2.18}, "birefringence_at_long_wavelengths": 0.044, "birefringence_at_589_nm": 0.052, "abbe_number": 20, "onset_of_direct_absorption_at_1_per_μm_eV": 3.68, "onset_above_band_gap_eV": 0.44, "onset_of_direct_absorption_at_10_per_μm_eV": 4.09, "direct_absorption_at_589_nm_per_μm": 0, "efficiency_of_an_ideal_solar_cell_0.5_μm_thick_by_direct_absorption_percent": 0.9}, "structure": {"cell": {"a": 7.397, "b": 5.223, "c": 7.651, "beta": 110.04}, "sites": [["Tl", "2e", 0.1638, 0.25, 0.3303], ["Cu", "4f", 0.3875, 0.0015, 0.8308], ["Br", "2e", 0.6962, 0.25, 0.921], ["Cl", "2e", 0.1081, 0.25, 0.7214], ["Cl", "2e", 0.6154, 0.25, 0.4181]], "relaxed_in": "r²SCAN+rVV10", "starting_structure": "a calculated one from the Alexandria database"}, "ground_state": {"method": "r²SCAN+rVV10", "program": "dft", "energy_above_hull_meV_per_atom": 26, "magnetic_order": "none"}, "notes_on_the_results": {"notes": ["Every transition is moved up by 1.23 eV, which makes the least direct gap 3.40 eV, as in HSE06. The band gap in HSE06 is 3.23 eV, and without phonons nothing is absorbed between the two.", "The transition across r²SCAN+rVV10's least direct gap, at the zone-boundary point k = (0, 0, 0.5), is weak: its Kane energy 2|p|²/m is 0.09 eV, as a mean over polarisations. The first transition at that point whose mean Kane energy is 1 eV or more lies 2.68 eV higher.", "Some polarisation reaches 1 per μm at 3.59 eV, and at 3.75 eV all of them do, a spread of 0.16 eV. The first polarisation lies along b and the last at 9° from a, 90° apart.", "Up to 10 eV, the mean ε₂, smoothed by 0.1 eV, has peaks of 3.9 at 6.4 eV and 7.3 at 8.2 eV.", "Spin–orbit coupling, which is left out, narrows the least direct gap by 0.14 eV, and may move the onsets by as much."]}, "run_times": {"this_property": ["HSE06 single point with band energies (12 atoms, 45 k-points, bands at 9 k-points): 61 s on 16 vCPUs (Intel Xeon).", "r²SCAN+rVV10 single point with independent-particle optics (12 atoms, 60 k-points, 30-point k-mesh for the optics, 124 bands, k·p interpolation between the k-points): 75 s on 4 vCPUs (Intel Xeon).", "r²SCAN+rVV10 single point with independent-particle optics (12 atoms, 60 k-points, 1 k-point for the optics, 21 empty bands): 45 s on 4 vCPUs (Intel Xeon).", "Together these used 24 vCPU-minutes."]}}